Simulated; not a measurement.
{"formula": "CuZn2F8", "space_group": "C2/m", "property": "phonon spectrum", "method": {"name": "harmonic phonons by finite displacements in r²SCAN", "program": "The DFT code for the forces and phonopy 4.13 for the interpolation, with our own scripts for the force constants and sums", "known_error": "In our tests on crystals that r²SCAN makes magnetic metals, the highest optical frequency at Γ, without any longitudinal shift, was typically 4% from the measured one and at worst 19% (12 crystals), but it gave a stable ferromagnet (hcp Co) a large imaginary mode in two programs."}, "notes": ["The force constants are from frozen waves at 6 distinct wavevectors, on a superlattice that is at least 8 Å across. The softest waves were calculated again with more k-points.", "The electrons are smeared by 0.15 eV, which weakens any anomaly that comes from the Fermi surface.", "On a superlattice under 10 Å across the displacements may be off by 5% or more, since it has few of the long waves on which they rest.", "The sums over the modes are given whether or not the crystal survives to each temperature, and leave out anharmonicity, thermal expansion, the electrons' part and the spins' part.", "The k-points can move a metal's low modes far: in our tests a denser mesh raised one by half in one metal, and made a large imaginary one real in another.", "The spectrum is that of this magnetic state, and weak moments that the real metal lacks could hide an instability.", "An instability that the Fermi surface causes between the calculated wavevectors could be missed, as could a weak one to a uniform strain.", "The Debye temperature is that of a Debye spectrum with the same mean frequency, and can lie far from the usual one, which rests on the sound waves.", "The dispersion's lines are in the reciprocal axes of the conventional cell, and run from Γ up to the wave that doubles the primitive cell. A point with * is interpolated, which is least sure for the lowest branches, and can make a real mode imaginary. On a superlattice under 10 Å across, a low mode with * can be off by half or more, as one was in our test of HfVGe.", "Wavevectors q are in the reciprocal axes of the conventional cell.", "The remaining notes are on the crystal's structure and ground state.", "Without a U, r²SCAN can turn an insulating oxide or halide with moments into a metal.", "r²SCAN can give a metal moments that are too large, or that the real one lacks, and can choose the wrong order."], "caution": "Some of these results are doubtful; see the notes after them.", "structure": {"cell": {"a": 8.801, "b": 6.475, "c": 4.318, "beta": 90.92}, "sites": [["Cu", "2a", 0, 0, 0], ["Zn", "4i", 0.3754, 0, 0.7455], ["F", "4i", 0.1607, 0, 0.7293], ["F", "4i", 0.4034, 0, 0.26], ["F", "8j", 0.1077, 0.203, 0.2173]], "relaxed_in": "r²SCAN", "starting_structure": "a calculated one from the Alexandria database"}, "values": {"has_imaginary_modes": false, "highest_frequency_cm-1": 552, "optical_frequencies_at_gamma_cm-1": [85, 91, 110, 124, 141, 174, 186, 200, 207, 210, 227, 244, 250, 275, 286, 293, 294, 300, 309, 351, 353, 358, 374, 420, 432, 453, 487, 508, 524, 547], "frequencies_at_zone_boundary_cm-1": {"q = (1, 0, 0)": [40, 68, 83, 110, 118, 119, 144, 147, 159, 189, 191, 194, 205, 206, 242, 245, 266, 278, 289, 293, 314, 322, 341, 348, 366, 369, 413, 414, 448, 483, 485, 524, 547], "q = (0, 0, 1/2)": [50, 51, 68, 95, 119, 124, 136, 147, 154, 178, 204, 218, 220, 238, 242, 253, 258, 272, 291, 300, 305, 307, 314, 358, 366, 387, 420, 448, 454, 487, 498, 524, 549], "q = (1/2, 1/2, 0)": [63, 66, 82, 103, 120, 130, 141, 159, 170, 173, 173, 187, 216, 223, 238, 249, 258, 265, 273, 295, 299, 328, 329, 335, 367, 384, 407, 420, 462, 470, 490, 529, 550], "q = (1/2, 1/2, 1/2)": [72, 91, 107, 108, 112, 137, 139, 160, 170, 180, 182, 213, 222, 230, 236, 243, 251, 265, 268, 279, 305, 310, 336, 342, 356, 381, 404, 434, 466, 473, 493, 531, 545], "q = (1, 0, 1/2)": [93, 95, 96, 100, 131, 143, 150, 152, 163, 173, 176, 189, 205, 240, 241, 243, 245, 270, 277, 299, 301, 328, 338, 353, 357, 390, 422, 427, 450, 469, 481, 519, 545]}, "dispersion_cm-1": {"(ζ, 0, 0)": {"ζ = 0": [0, 0, 0, 84, 91, 110, 124, 141, 174, 186, 200, 207, 210, 227, 244, 250, 275, 286, 293, 294, 301, 309, 351, 353, 358, 374, 420, 432, 453, 487, 508, 524, 547], "ζ = 1/2*": [26, 43, 81, 85, 108, 120, 128, 142, 181, 185, 192, 199, 202, 203, 242, 251, 270, 278, 292, 293, 310, 324, 338, 352, 362, 387, 418, 422, 450, 474, 492, 524, 552], "ζ = 1": [40, 68, 83, 110, 118, 119, 144, 147, 159, 189, 191, 194, 205, 206, 242, 245, 266, 278, 289, 293, 314, 322, 341, 348, 366, 369, 413, 414, 448, 483, 485, 524, 547]}, "(0, ζ, 0)": {"ζ = 0": [0, 0, 0, 84, 91, 110, 124, 141, 174, 186, 200, 207, 210, 227, 244, 250, 275, 286, 293, 294, 301, 309, 351, 353, 358, 374, 420, 432, 453, 487, 508, 524, 547], "ζ = 1/2*": [55, 68, 72, 115, 116, 122, 138, 158, 161, 162, 189, 197, 221, 232, 242, 250, 253, 265, 280, 292, 294, 320, 329, 348, 374, 381, 381, 423, 464, 472, 502, 529, 545], "ζ = 1": [40, 68, 83, 110, 118, 119, 144, 147, 159, 189, 191, 194, 205, 206, 242, 245, 266, 278, 289, 293, 314, 322, 341, 348, 366, 369, 413, 414, 448, 483, 485, 524, 547]}, "(0, 0, ζ)": {"ζ = 0": [0, 0, 0, 84, 91, 110, 124, 141, 174, 186, 200, 207, 210, 227, 244, 250, 275, 286, 293, 294, 301, 309, 351, 353, 358, 374, 420, 432, 453, 487, 508, 524, 547], "ζ = 1/4*": [29, 43, 74, 78, 102, 126, 132, 134, 165, 185, 192, 211, 220, 228, 242, 263, 273, 273, 281, 301, 304, 305, 336, 358, 364, 379, 419, 441, 454, 487, 503, 524, 548], "ζ = 1/2": [50, 51, 68, 95, 119, 124, 136, 147, 154, 178, 204, 218, 220, 238, 242, 253, 258, 272, 291, 300, 305, 307, 314, 358, 366, 387, 420, 448, 454, 487, 498, 524, 549]}}, "density_of_states": {"bin_width_cm-1": 40, "percent_of_modes": [1, 5, 9, 11, 10, 9, 12, 9, 9, 5, 6, 4, 6, 5]}, "mean_frequency_cm-1": 273, "mean_frequency_by_element_cm-1": {"Cu": 297, "Zn": 193, "F": 289}, "debye_temperature_of_the_mean_frequency_K": 523, "widest_gap_cm-1": 14, "branch_groups": [{"branches": 32, "range_cm-1": [0, 531], "kinetic_energy_percent": {"F": 73, "Zn": 19}}, {"branches": 1, "range_cm-1": [545, 552], "kinetic_energy_percent": {"F": 75, "Cu": 21}}], "zero_point_energy_meV_per_atom": 50.7, "vibrational_free_energy_meV_per_atom": {"50 K": 50, "100 K": 48, "200 K": 37, "298 K": 16, "600 K": -86, "1000 K": -279}, "vibrational_entropy_J_per_K_mol_atoms": {"50 K": 1.8, "100 K": 6.3, "200 K": 16.1, "298 K": 24.0, "600 K": 39.9, "1000 K": 52.3}, "isochoric_heat_capacity_J_per_K_mol_atoms": {"50 K": 3.7, "100 K": 10.1, "200 K": 17.9, "298 K": 21.2, "600 K": 23.9, "1000 K": 24.6}, "isochoric_specific_heat_at_298_K_J_per_g_K": 0.673, "mean_on_site_force_constant_N_per_m": {"Cu": 423, "Zn": 202, "F": 112}, "rms_displacement_along_one_axis_at_298_K_Å": {"Cu": 0.086, "Zn": 0.102, "F": 0.117}, "rms_displacement_along_one_axis_at_0_K_Å": {"Cu": 0.038, "Zn": 0.045, "F": 0.064}, "rms_displacement_by_axis_at_298_K_Å": {"Cu": {"a": 0.087, "b": 0.072, "c": 0.097}, "Zn": {"a": 0.093, "b": 0.082, "c": 0.126}, "F": {"a": 0.117, "b": 0.113, "c": 0.122}}}, "ground_state": {"method": "r²SCAN", "program": "dft", "energy_above_hull_meV_per_atom": 71, "magnetic_order": "ferromagnetic", "kind_of_order_is_decided_in_this_method": false}, "notes_on_the_results": {"notes": ["The zone's boundary is listed only where a wave doubles the cell. The softest mode there has 46% of its kinetic energy on Zn, 36% on F and 18% on Cu, and moves the atoms mostly along c.", "It's calculated as a metal, without LO–TO splitting, so if the real crystal has a gap, the top of each band of modes may be too low.", "The forces are those of its calculated ferromagnetic order at 0 K.", "The remaining notes are on the crystal's structure and ground state.", "The magnetic order is undecided, since the lowest states are too close to rank with confidence.", "The ground state's Fermi level lies about 0.4 eV below a gap of about 0.7 eV, with 1 hole between them for every 11 atoms."]}, "run_times": {"this_property": ["r²SCAN single point, 104 runs (spin-polarised): from 34 s (11 atoms, 512 k-points) to 6.4 min (22 atoms, 700 k-points) on 16 vCPUs (Intel Xeon), summing to 3.1 h.", "phonopy, phonon spectrum and thermal properties from given force constants (11 atoms): 2 s on 4 vCPUs (AMD EPYC).", "phonopy, phonon density of states from given force constants (11 atoms): 1 s on 4 vCPUs (AMD EPYC).", "phonopy, phonon dispersion from given force constants (11 atoms): 2 s on 4 vCPUs (AMD EPYC).", "Together these used 50 vCPU-hours."]}}